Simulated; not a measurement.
{"formula": "La8InGa2", "space_group": "C2/m", "property": "orbital make-up of the electronic states", "method": {"name": "r²SCAN, with Löwdin's projections of the states", "program": "our DFT code", "known_error": "In our tests on 61 crystals, our DFT code and VASP agreed within 0.05 eV on a centre and 1 point on a share nine times in ten, but another choice of orbitals often changes a share by 10 to 60% of itself, and typically moves a centre by 0.1 eV, or by 0.3 for an early metal's d and 0.7 for a metal's p."}, "notes": ["Our DFT code projects the states on free atoms' orbitals, made orthogonal by Löwdin's method, and our own script averages over energy, so counts and shares are approximate.", "A shell's centre is the mean energy of the middle 80% of its filled states, over all its element's atoms, and its marks are the means around their 10% and 90% points. Its count includes its share of the bonds, so a formally empty shell has one too.", "Energies are from the Fermi level, and states are counted down to −12 eV, or −17 for La 5d, In 5s, In 5p, Ga 4s and Ga 4p. A shell may have gaps between its marks, so its centre is a mean and needn't be a level. Weight in a distant band can pull a mark far out, and the centre too.", "Densities of states are of both spins, and are converged to about 5%, except beside narrow peaks and in dips. Those at the Fermi level are averaged over about 0.1 eV, so beside a steep edge they take in its tail.", "The rest of the states lies in shells that aren't named, such as most elements' outer s, or in no orbital, as between the atoms. Most metals' empty p shells aren't projected on, so their neighbours' counts and shares take in part of that weight.", "The d shell of La is wide enough to take in part of the neighbours' states, so its weight in the filled states and at the Fermi level can be too high.", "The f shell of La is empty in the free atom, so its count is mixed in from other states, and its weight in the filled states and at the Fermi level depends much on the projection.", "These states are calculated without spin–orbit coupling, which would split In 5p."], "values": {"filled_shells": {"La 5d": {"electrons_per_atom": 2.3, "centre_eV": -1.07, "lower_mark_eV": -3.6, "upper_mark_eV": -0.2}, "La 4f": {"electrons_per_atom": 0.1, "centre_eV": -0.74, "lower_mark_eV": -2.4, "upper_mark_eV": -0.1}, "In 5s": {"electrons_per_atom": 1.2, "centre_eV": -5.24, "lower_mark_eV": -5.3, "upper_mark_eV": -4.8}, "In 5p": {"electrons_per_atom": 2.1, "centre_eV": -1.3, "lower_mark_eV": -2.1, "upper_mark_eV": -0.5}, "Ga 4s": {"electrons_per_atom": 1.2, "centre_eV": -5.79, "lower_mark_eV": -6.1, "upper_mark_eV": -5.2}, "Ga 4p": {"electrons_per_atom": 2.1, "centre_eV": -1.29, "lower_mark_eV": -2.1, "upper_mark_eV": -0.4}}, "states_at_the_fermi_level_per_eV_per_atom": 0.84, "mean_states_per_eV_per_atom_in_ranges_from_the_fermi_level": {"−1.5 to 0 eV": 1.15, "−0.3 to 0 eV": 0.93, "0 to 0.3 eV": 1.03, "0 to 1.5 eV": 1.36}, "shares_at_the_fermi_level_percent": {"La 5d": 73, "La 4f": 8, "Ga 4p": 6, "In 5p": 3, "the rest": 9}, "states_at_the_fermi_level_per_eV_per_atom_of_its_element": {"La 5d": 0.85, "La 4f": 0.094, "In 5s": 0.031, "In 5p": 0.29, "Ga 4s": 0.018, "Ga 4p": 0.26}}, "structure": {"cell": {"a": 8.979, "b": 14.671, "c": 5.855, "beta": 111.88}, "sites": [["La", "4g", 0, 0.2354, 0], ["La", "4i", 0.4103, 0, 0.2038], ["La", "8j", 0.1918, 0.1147, 0.565], ["In", "2a", 0, 0, 0], ["Ga", "4h", 0, 0.3068, 0.5]], "relaxed_in": "r²SCAN", "starting_structure": "a calculated one from the Alexandria database"}, "ground_state": {"method": "r²SCAN", "program": "our DFT code", "energy_above_hull_meV_per_atom": 74, "magnetic_order": "none"}, "notes_on_the_results": {"notes": ["Within 1.5 eV of the Fermi level the density of states, per eV and atom and averaged over about 0.1 eV, is highest (2.01) at the upper end of that range. Within 1.5 eV of the Fermi level it is lowest (0.84) at the Fermi level."]}, "run_times": {"this_property": ["Our DFT code, r²SCAN single point with density of states (11 atoms, 175 k-points, 972-point k-mesh for the density of states): 1.7 min on 16 vCPUs (Intel Xeon)."]}}